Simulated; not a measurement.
{"formula": "ZnSnF6", "space_group": "Fm-3m", "property": "band gap", "method": {"name": "HSE06, without phonons or spin–orbit coupling, but for the values that name the coupling", "program": "dft"}, "notes": ["The change that spin–orbit coupling makes to the gap is from HSE06 made self-consistent with it."], "caution": "The crystal's structure or ground state is in some doubt; see the notes after the results.", "values": {"band_gap_eV": 6.03, "gap_type": "direct", "valence_top_at": "Γ", "conduction_bottom_at": "Γ", "least_direct_gap_eV": 6.03, "band_gap_with_spin_orbit_eV": 6.03, "least_direct_gap_with_spin_orbit_eV": 6.03}, "structure": {"cell": {"a": 7.951}, "sites": [["Zn", "4a", 0, 0, 0], ["Sn", "4b", 0.5, 0.5, 0.5], ["F", "24e", 0.2526, 0, 0]], "relaxed_in": "r²SCAN", "starting_structure": "a calculated one from the Open Quantum Materials Database"}, "ground_state": {"method": "r²SCAN", "program": "dft", "energy_above_hull_meV_per_atom": 22, "band_gap_eV": 4.38, "band_gap_with_spin_orbit_eV": 4.37, "magnetic_order": "none"}, "notes_on_the_results": {"notes": ["The remaining notes are on the crystal's structure and ground state.", "The crystal lies 22 meV per atom above another structure of this formula, one from the Materials Project in space group R-3."], "on_the_method": {"known_error": "In our tests on 19 halides to which it gave over 6 eV, HSE06 was 2 eV narrower than the measured gap on average."}}, "run_times": {"this_property": ["HSE06 single point, 2 runs (8 atoms): 6 s (3×3×3 k-mesh) and 7 s (4×4×4 k-mesh) on 16 vCPUs (AMD EPYC).", "HSE06+SOC single point (8 atoms, 3×3×3 k-mesh): 17 s on 16 vCPUs (AMD EPYC).", "Together these used 8.0 vCPU-minutes."]}}